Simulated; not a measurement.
{"formula": "Y2Zr", "space_group": "C2/m", "property": "relaxed structure and formation energy", "method": {"name": "r²SCAN", "program": "dft", "known_error": "On alloys and other crystals with few anions or none in our tests, it missed measured formation enthalpies by 0.05 eV per atom and volumes by 1.5% on average. Its competing phases and elements may have used any of our builds. Put on one zero, their energies agreed within 0.13 meV per atom in nine of ten, but about one magnetic run in fifty ended in another state."}, "notes": ["A learned potential took the relaxation's first steps, and DFT finished it. No distortion of lower symmetry was looked for, except any that an order of spins or orbitals brings, so the crystal may be unstable against one.", "The hull is built from a list of measured and predicted phases of these elements, in the same method. Most of those were relaxed by a learned potential and then loosely by DFT, which in a few left the potential's cell as it was.", "In our tests the cohesive energies of 22 transition metals missed by 0.4 eV per atom on average, and a compound carries its elements' errors in proportion.", "The states at the Fermi level are averaged over about 0.1 eV.", "A label such as Y1 counts that element's sites, in the structure's order.", "The formation energy is relative to hcp Y (ferromagnetic in r²SCAN, unlike the real metal; the moments lower that metal by about 40 meV per Y atom) and ω-Zr (lower in r²SCAN than its usual form).", "Our list of phases has no other structure of this formula, so none was compared."], "caution": "Some of these results are doubtful; see the notes after them.", "structure": {"cell": {"a": 12.807, "b": 3.51, "c": 8.087, "beta": 102.79}, "sites": [["Y", "4i", 0.13, 0, 0.0328], ["Y", "4i", 0.1844, 0, 0.6361], ["Zr", "4i", 0.4733, 0, 0.681]], "relaxed_in": "r²SCAN", "before_relaxation": {"source": "a guess, made by putting other elements into another crystal's structure, and relaxing or resizing it with learned potentials", "space_group": "C2/m", "cell": {"a": 12.725, "b": 3.518, "c": 8.087, "beta": 102.68}, "sites": [["Y", "4i", 0.1314, 0, 0.0326], ["Y", "4i", 0.183, 0, 0.6335], ["Zr", "4i", 0.4732, 0, 0.6874]]}}, "values": {"formation_energy_eV_per_atom": 0.094, "energy_above_hull_meV_per_atom": 94, "cohesive_energy_eV_per_atom": 4.55, "band_gap_eV": 0.0, "states_at_fermi_level_per_eV_per_atom": 0.85, "unenhanced_sommerfeld_coefficient_mJ_per_K2_per_mol_of_atoms": 2.0, "density_g_per_cm3": 5.04, "volume_Å3_per_atom": 29.55, "magnetic_order": "antiferromagnetic", "kind_of_order_is_decided_in_this_method": false, "net_moment_μB_per_formula_unit": 0.0, "dimensions_of_bonding": 3, "is_polar": false, "nearest_neighbours_Å": {"Zr–Zr": 3.15, "Y–Y": 3.25, "Y–Zr": 3.31}, "neighbours": {"Y1": "8 Y at 3.25 to 3.68 Å and 4 Zr (2 at 3.40 and 2 at 3.56 Å) [anticuboctahedron]", "Y2": "5 Zr (2 at 3.31, 2 at 3.38 and 1 at 3.64 Å) and 7 Y at 3.43 to 3.62 Å [anticuboctahedron]", "Zr": "3 Zr (1 at 3.15 and 2 at 3.51 Å) and 9 Y at 3.31 to 3.64 Å [anticuboctahedron]"}, "lowest_mixture_of_other_formulas": [{"formula": "Y", "share_of_atoms": 0.667}, {"formula": "Zr", "share_of_atoms": 0.333}], "energy_above_that_mixture_meV_per_atom": 94}, "notes_on_the_results": {"notes": ["The relaxed crystal is itself among the listed phases, one built by analogy with a form of Sc₂Zr.", "The magnetic order is undecided, since the lowest states are too close to rank with confidence. DFT often gives a metal weak moments that the real one lacks, so this one's may not be real."]}, "run_times": {"relaxation_and_ground_state": ["The learned potential PET-MAD, first guess at the structure, which DFT may not use (6 atoms): 13 s on 4 vCPUs (AMD EPYC).", "r²SCAN single point, 8 runs (6 atoms): from 18 s (200 k-points, light settings) to 68 s (200 k-points, spin-polarised, light settings) on 4 vCPUs (Intel Xeon), summing to 4.3 min.", "r²SCAN single point, 12 runs (spin-polarised): from 9 s (12 atoms, 120 k-points, light settings) to 4.0 min (24 atoms, 60 k-points, light settings) on 16 vCPUs, summing to 8.9 min.", "r²SCAN relaxation, 2 runs (spin-polarised, 5 steps): 26 s (12 atoms, 108 k-points) and 31 s (6 atoms, 240 k-points) on 16 vCPUs (Intel Xeon).", "r²SCAN single point with band energies (12 atoms, 324 k-points, bands at 183 k-points, spin-polarised): 31 s on 16 vCPUs (AMD EPYC).", "Together these used 3.1 vCPU-hours."]}}